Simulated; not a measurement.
{"formula": "Ca2EuRuO6", "space_group": "Pc", "property": "refractive index and optical absorption", "method": {"name": "r²SCAN by independent particles, moved to HSE06's gap, without excitons, local fields, phonons or spin–orbit coupling", "program": "dft", "known_error": "We have no test on magnets, and in our tests on 54 other crystals with direct gaps over 1.2 eV, it missed the refractive index measured below the gap by 3% on average."}, "notes": ["Spin–orbit coupling, which is left out, splits a partly filled f shell, and may change the gap and this spectrum markedly.", "The onsets share the error of HSE06's gap. In our one test on a magnet of a 4d or 5d metal HSE06's gap was about 2 eV wider than the measured one, and in 44 magnetic insulators of 3d metals it missed by 0.7 eV on average.", "The remaining notes are on the crystal's structure and ground state.", "r²SCAN puts Eu's filled 4f levels too high, which narrows the gap of a compound of divalent Eu or closes it, and its volume can be 5% too small. It also binds trivalent Eu too weakly, by about 0.6 eV for each Eu atom beyond its usual error, in our test against measurement.", "Beside the open 4f shell of trivalent Ce, Eu or Yb, the gap in r²SCAN usually opens at the 4f levels, and was 4 to 8 times too narrow in our tests on five oxides.", "r²SCAN can choose the wrong magnetic order, or give one to a crystal that really has none."], "caution": "Some of these results are doubtful; see the notes after them.", "values": {"refractive_index_at_long_wavelengths": 2.26, "electronic_permittivity": 5.1, "refractive_index_at_589_nm": 2.52, "refractive_index_at_589_nm_by_polarisation": {"along b": 2.46, "at 47° from a": 2.47, "at 12° from c": 2.62}, "birefringence_at_long_wavelengths": 0.075, "birefringence_at_589_nm": 0.159, "abbe_number": null, "onset_of_direct_absorption_at_1_per_μm_eV": 2.5, "onset_above_band_gap_eV": 0.02, "onset_of_direct_absorption_at_10_per_μm_eV": 2.5, "direct_absorption_at_589_nm_per_μm": 0, "efficiency_of_an_ideal_solar_cell_0.5_μm_thick_by_direct_absorption_percent": 12.2}, "structure": {"cell": {"a": 5.521, "b": 5.844, "c": 9.726, "beta": 124.91}, "sites": [["Ca", "2a", 0, 0.19, 0], ["Ca", "2a", 0.2637, 0.2452, 0.7455], ["Eu", "2a", 0.5224, 0.3136, 0.4853], ["Ru", "2a", 0.766, 0.248, 0.2461], ["O", "2a", 0.0037, 0.4278, 0.1977], ["O", "2a", 0.1142, 0.193, 0.4748], ["O", "2a", 0.4217, 0.3063, 0.0198], ["O", "2a", 0.5316, 0.0732, 0.3012], ["O", "2a", 0.6634, 0.4765, 0.8195], ["O", "2a", 0.8589, 0.0322, 0.6746]], "relaxed_in": "r²SCAN", "starting_structure": "a guess, made by putting other elements into another crystal's structure, and relaxing or resizing it with learned potentials"}, "ground_state": {"method": "r²SCAN", "program": "dft", "energy_above_hull_meV_per_atom": 2, "magnetic_order": "antiferromagnetic"}, "notes_on_the_results": {"notes": ["Every transition is moved up by 2.18 eV, which makes the least direct gap 2.50 eV, as in HSE06. The band gap in HSE06 is 2.48 eV, and without phonons nothing is absorbed between the two.", "The transition across r²SCAN's least direct gap is weak: its Kane energy 2|p|²/m is 0.02 eV, as a mean over polarisations. No transition at that point up to 3.0 eV higher has a mean Kane energy of 1 eV. But absorption is strong just above that gap, so the transition across the least direct gap doesn't describe the edge.", "Up to 10 eV, the mean ε₂, smoothed by 0.1 eV, has peaks of 5.0 at 2.6 eV, 2.8 at 4.0 eV, 5.0 at 5.2 eV and 5.1 at 8.4 eV.", "The mean index rises by 0.9991 from 656 to 486 nm, for an Abbe number of 1.5, which doesn't count, since the crystal absorbs at or near those wavelengths.", "Sunlight (AM1.5G) offers 6.5 mA/cm² above the band gap of 2.48 eV, of which a film 500 nm thick on a mirror, with no reflection at its front, absorbs 6.1. With only the radiative loss of a perfect absorber with that gap, a film's efficiency would be 12.2%. That is as uncertain as the absorption near the edge.", "The shift exceeds the gap that it corrects, so the strength of the absorption near the edge is uncertain. Where that absorption is strong, the index is uncertain too, even at long wavelengths. In a magnet one shift for all transitions is crude, and those within an ion's own shell, which colour many such crystals, are missing. r²SCAN misplaces the f levels of Eu, so the transitions from or to them are unreliable.", "HSE06 can hold up moments and open a false gap in a compound of a 4d or 5d metal that is really a metal, as many ruthenates and molybdates are.", "The remaining notes are on the crystal's structure and ground state.", "Its Eu has a moment of about 6 μB, which marks it as trivalent, or nearly so. The real trivalent ion has no moment in its ground state, since its orbital moment, which is left out here, cancels its spin. r²SCAN also puts its one empty majority-spin 4f level at or just above the Fermi level, which closes any real gap or makes it far too narrow.", "The ground state leaves out spin–orbit coupling, which is strong on Ru, and can change or remove the moments, and with them the order and any gap."]}, "run_times": {"this_property": ["HSE06 single point with band energies (40 atoms, 18 k-points, bands at 7 k-points, spin-polarised): 2.2 min on 32 vCPUs (Intel Xeon).", "r²SCAN single point with independent-particle optics (40 atoms, 80 k-points, 40-point k-mesh for the optics, 399 bands, k·p interpolation between the k-points, spin-polarised): 8.8 min on 16 vCPUs (Intel Xeon).", "r²SCAN single point with independent-particle optics (40 atoms, 80 k-points, 1 k-point for the optics, 154 empty bands, spin-polarised): 9.0 min on 16 vCPUs (Intel Xeon).", "Together these used 5.9 vCPU-hours."]}}